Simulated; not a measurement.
{"formula": "Sc10C3Bi4", "space_group": "I4/mmm", "property": "electric field gradients and quadrupole couplings", "method": {"name": "r²SCAN", "program": "dft", "known_error": "In our tests on 74 crystals, 83 quadrupole couplings of various elements lay typically 10% from the measured ones, and within 25% four times in five, though small ones can be far off."}, "notes": ["The gradients are for atoms at rest. Vzz is the tensor's principal value of largest size. A coupling is the size of eQVzz/h, for the isotope's tabulated quadrupole moment Q (Stone, IAEA, INDC(NDS)-0833, 2021, and for Bi arXiv:2503.19488). A site's number counts its element's sites in the structure's order. The gradients are calculated with harder PAW data than usual, which can change the gradients at elements other than Bi by about a tenth.", "Spin–orbit coupling is left out, which can move the gradients at and beside Bi. In our tests it moved some heavy elements' by next to nothing, and Bi's in Bi₂Se₃ by over half."], "caution": "Some of these results are doubtful; see the notes after them.", "structure": {"cell": {"a": 4.538, "c": 33.305}, "sites": [["Sc", "4c", 0, 0.5, 0], ["Sc", "4e", 0, 0, 0.0685], ["Sc", "4e", 0, 0, 0.2042], ["Sc", "8g", 0, 0.5, 0.1366], ["C", "2a", 0, 0, 0], ["C", "4e", 0, 0, 0.1375], ["Bi", "4e", 0, 0, 0.2968], ["Bi", "4e", 0, 0, 0.4316]], "relaxed_in": "r²SCAN", "starting_structure": "a calculated one from the Alexandria database"}, "values": {"sites": {"Sc1": {"Vzz_1e21_V_per_m2": -12.3, "asymmetry": 0.0, "isotope": "45Sc", "quadrupole_coupling_size_MHz": 65.4, "highest_NQR_line_MHz": 14.0}, "Sc2": {"Vzz_1e21_V_per_m2": -11.8, "asymmetry": 0.0, "isotope": "45Sc", "quadrupole_coupling_size_MHz": 62.7, "highest_NQR_line_MHz": 13.4}, "Sc3": {"Vzz_1e21_V_per_m2": -6.25, "asymmetry": 0.0, "isotope": "45Sc", "quadrupole_coupling_size_MHz": 33.3, "highest_NQR_line_MHz": 7.13}, "Sc4": {"Vzz_1e21_V_per_m2": -11.8, "asymmetry": 0.05, "isotope": "45Sc", "quadrupole_coupling_size_MHz": 62.7, "highest_NQR_line_MHz": 13.4}, "C1": {"Vzz_1e21_V_per_m2": 0.05, "asymmetry": 0.0}, "C2": {"Vzz_1e21_V_per_m2": 0.02}, "Bi1": {"Vzz_1e21_V_per_m2": -10.2, "asymmetry": 0.0, "Vzz_axis": "along c (towards a neighbouring Sc)", "isotope": "209Bi", "quadrupole_coupling_size_MHz": 104, "highest_NQR_line_MHz": 17.3}, "Bi2": {"Vzz_1e21_V_per_m2": -0.3, "asymmetry": 0.0, "Vzz_axis": "along c", "isotope": "209Bi", "quadrupole_coupling_size_MHz": 3.11, "highest_NQR_line_MHz": 0.518}}}, "ground_state": {"method": "r²SCAN", "program": "dft", "energy_above_hull_meV_per_atom": 0, "magnetic_order": "none"}, "notes_on_the_results": {"notes": ["By Löwdin's projections, Bi1's p orbital along the axis of Vzz holds 1.38 electrons, and the two across it 1.34 each on average; Bi2's p orbital along the axis of Vzz holds 1.33 electrons, and the two across it 1.33 each on average. These counts move charge from anions to cations, so they compare only between sites with like neighbours, and to about 0.03 electron. In our tests an imbalance of under 0.2 electron followed the gradient poorly.", "At Sc1, Sc2, Sc3, Sc4, C1 and C2, a coarser mesh of k-points may change the gradient by up to a quarter, or by 0.04 × 10²¹ V/m² where it is small.", "At C2 the asymmetry comes out as 0.00. Only Vzz is given as a value, and it shows only that the gradient is near zero, since in a metal so small a one may be mostly the k-mesh's noise."]}, "run_times": {"this_property": ["r²SCAN single point with electric field gradients (17 atoms, 675 k-points, 800 eV cutoff): 54 s on 16 vCPUs (AMD EPYC).", "r²SCAN single point with electric field gradients (17 atoms, 256 k-points, 800 eV cutoff): 94 s on 4 vCPUs (AMD EPYC).", "r²SCAN single point (17 atoms, 256 k-points): 60 s on 4 vCPUs (AMD EPYC).", "Together these used 25 vCPU-minutes."]}}